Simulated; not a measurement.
{"formula": "Y3Ag3ZrTe8", "space_group": "R-3m", "property": "relaxed structure and formation energy", "method": {"name": "r²SCAN+rVV10", "program": "dft"}, "notes": ["A learned potential took the relaxation's first steps, and DFT finished it. No distortion of lower symmetry was looked for, except any that an order of spins or orbitals brings, so the crystal may be unstable against one.", "The values with spin–orbit coupling rest on a further run, with no atom moved. All the others leave it out.", "The hull is built from a list of measured and predicted phases of these elements, in the same method. Most of those were relaxed by a learned potential and then loosely by DFT, which in a few left the potential's cell as it was.", "In our tests the cohesive energies of 22 transition metals missed by 0.4 eV per atom on average, and a compound carries its elements' errors in proportion.", "A label such as Te1 counts that element's sites, in the structure's order.", "Our list of phases has no other structure of this formula, so none was compared.", "r²SCAN+rVV10 puts Cu's and Ag's filled d levels too high, so such a compound's gap is typically 0.6 to 1.1 eV too narrow, and can close.", "With spin–orbit coupling a gap in r²SCAN+rVV10 is usually too narrow, so it needn't be nearer the real one than the gap without."], "caution": "Some of these results are doubtful; see the notes after them.", "structure": {"cell": {"a": 8.616, "c": 21.084}, "sites": [["Ag", "9d", 0.5, 0, 0.5], ["Y", "9e", 0.5, 0, 0], ["Zr", "3a", 0, 0, 0], ["Te", "6c", 0, 0, 0.2474], ["Te", "18h", 0.1605, 0.8395, 0.082]], "relaxed_in": "r²SCAN+rVV10", "before_relaxation": {"source": "a calculated one from the Alexandria database", "space_group": "R-3m", "cell": {"a": 8.664, "c": 21.433}, "sites": [["Ag", "9d", 0.5, 0, 0.5], ["Y", "9e", 0.5, 0, 0], ["Zr", "3a", 0, 0, 0], ["Te", "6c", 0, 0, 0.2475], ["Te", "18h", 0.16, 0.84, 0.0812]]}}, "values": {"formation_energy_eV_per_atom": -1.006, "energy_above_hull_meV_per_atom": 72, "cohesive_energy_eV_per_atom": 4.24, "band_gap_eV": 0.58, "gap_is_direct": false, "least_direct_gap_eV": 0.77, "density_g_per_cm3": 6.26, "volume_Å3_per_atom": 30.12, "magnetic_order": "none", "formation_energy_with_spin_orbit_eV_per_atom": -0.997, "band_gap_with_spin_orbit_eV": 0.33, "least_direct_gap_with_spin_orbit_eV": 0.51, "dimensions_of_bonding": 3, "is_polar": false, "nearest_neighbours_Å": {"Zr–Te": 2.95, "Ag–Te": 3.01, "Y–Te": 3.07}, "neighbours": {"Ag": "6 Te (2 at 3.01 and 4 at 3.03 Å) [AgTe₆ octahedron, angles 87 to 93°]", "Y": "6 Te (4 at 3.07 and 2 at 3.08 Å) [YTe₆ octahedron, angles 87 to 93°]", "Zr": "6 Te at 2.95 Å [ZrTe₆ octahedron]", "Te1": "3 Ag at 3.01 Å and 3 Y at 3.08 Å", "Te2": "1 Zr at 2.95 Å, 2 Ag at 3.03 Å and 2 Y at 3.07 Å"}, "lowest_mixture_of_other_formulas": [{"formula": "Y2Te3", "space_group": "Fddd", "share_of_atoms": 0.5, "formation_energy_eV_per_atom": -1.685, "structure_is_from": "the Materials Project"}, {"formula": "Ag2Te", "space_group": "P2_1/c", "share_of_atoms": 0.3, "formation_energy_eV_per_atom": -0.081, "structure_is_from": "the Materials Project"}, {"formula": "ZrTe2", "space_group": "P-3m1", "share_of_atoms": 0.2, "formation_energy_eV_per_atom": -1.057, "structure_is_from": "the Materials Project"}], "energy_above_that_mixture_meV_per_atom": 72}, "notes_on_the_results": {"notes": ["With a gap as narrow as this crystal's, r²SCAN+rVV10 can put the wrong valley lowest, as it does in Ge.", "Through its 6 Te, Ag shares edges with 4 Ag, 4 Y and 2 Zr, and corners with 6 Y. Through its 6 Te, Y shares edges with 4 Ag, 4 Y and 2 Zr, and corners with 6 Ag. Through its 6 Te, Zr shares edges with 6 Ag and 6 Y.", "The formation energy is relative to fcc Ag, hcp Y (ferromagnetic in r²SCAN+rVV10, unlike the real metal; the moments lower that metal by about 40 meV per Y atom), ω-Zr (lower in r²SCAN+rVV10 than its usual form) and trigonal Te.", "No moments survive from a start with parallel spins.", "The band gap is indirect, from the zone-boundary point k = (0, 0, 1.5) to Γ. The least direct gap lies at the zone-boundary point k = (0, 0, 1.5). Here k is in the reciprocal axes of the conventional cell."], "on_the_method": {"known_error": "On compounds with a large volume per atom in our tests, it missed measured formation enthalpies by 0.06 eV per atom and volumes by 1.7% on average. Its competing phases and elements may have used any of our builds. Put on one zero, their energies agreed within 0.13 meV per atom in nine of ten, but about one magnetic run in fifty ended in another state."}}, "run_times": {"relaxation_and_ground_state": ["The learned potential PET-MAD, first guess at the structure, which DFT may not use (15 atoms): 11 s on 4 vCPUs (Intel Xeon).", "r²SCAN+rVV10 single point, 3 runs (15 atoms): from 11 s (3×3×3 k-mesh) to 18 s (108 k-points) on 4 vCPUs (AMD EPYC), summing to 47 s.", "r²SCAN+rVV10 single point (15 atoms, 128 k-points): 10 s on 16 vCPUs (AMD EPYC).", "r²SCAN+rVV10 relaxation (15 atoms, 50 k-points, 6 steps): 13 s on 16 vCPUs (AMD EPYC).", "r²SCAN+rVV10 single point with band energies, 2 runs (15 atoms, 4×4×4 k-mesh): 11 s (bands at 14 k-points) and 13 s (bands at 51 k-points) on 16 vCPUs (AMD EPYC).", "r²SCAN+rVV10+SOC single point with band energies, 2 runs (15 atoms, 3×3×3 k-mesh): 15 s (with a search for the band edges over many further k-points) and 16 s (bands at 8 k-points) on 16 vCPUs (AMD EPYC).", "Together these used 25 vCPU-minutes."]}}